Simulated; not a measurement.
{"formula": "MgCd3Te4", "space_group": "I-42m", "property": "point defect", "of": {"defect": "Al on Mg's site"}, "method": {"name": "r²SCAN+rVV10 supercell at one k-point, searched from several starting structures in PBEsol, corrected for its size, and set against HSE06's band edges", "program": "VASP 6.6.1, with our DFT code for the band edges and the permittivity, and pydefect 0.10.1 for the correction", "known_error": "Twenty donors' levels were 0.15 eV from measured ones on average, but the seven deeper than 0.1 eV were 0.4 off and the worst 1.4; formation energies were 0.5 eV off for Schottky and Frenkel pairs, nearly all in halides, and a like calculation of neutral oxygen vacancies was 0.8 eV off."}, "notes": ["Charges from +1 to −1 were calculated, in a supercell of 48 atoms whose images lie 12.2 Å apart. There, at one mean-value k-point, away from Γ, VASP relaxed ten defect structures with PBEsol, and then, with r²SCAN+rVV10, the best at each charge that the defect held. A relaxation stops, often at its first step in the second functional, once it is predicted to gain under 4 meV more in the first or 8 meV in the second, and that gain is counted. One that runs out of steps may have up to 50 meV left. The size correction (after Kumagai and Oba) uses a static permittivity of 9.5.", "Only the nearest neighbours are listed, so longer bonds may be left out.", "The remaining notes are on the crystal's structure and ground state.", "The gap in r²SCAN+rVV10 is typically 20 to 30% too narrow, by our tests.", "With spin–orbit coupling a gap in r²SCAN+rVV10 is usually too narrow, so it needn't be nearer the real one than the gap without."], "structure": {"cell": {"a": 6.497, "c": 12.993}, "sites": [["Mg", "2a", 0, 0, 0], ["Cd", "2b", 0, 0, 0.5], ["Cd", "4d", 0, 0.5, 0.25], ["Te", "8i", 0.2472, 0.2472, 0.1237]], "relaxed_in": "r²SCAN+rVV10", "starting_structure": "a calculated one from the Alexandria database"}, "values": {"host_band_gap_eV": 2.01, "stable_charges": [1, 0], "transition_levels": [{"charges": "+1/0", "above_valence_band_eV": 1.99, "below_conduction_band_eV": 0.02, "kind": "shallow donor"}], "formation_energy_with_fermi_level_at_valence_band_top_eV": {"+1": -1.1, "0": 0.89, "-1": 3.52}, "formation_energy_with_fermi_level_in_mid_gap_eV": -0.1, "growth_for_these_energies": {"favours_the_defect": "most", "chemical_potentials_from_elements_at_0_K_eV": {"Al": 0.0, "Mg": -1.11}, "in_equilibrium_with": ["elemental Al", "solid CdTe from the Materials Project", "solid CdAl₂Te₄ from the Materials Project"]}}, "ground_state": {"method": "r²SCAN+rVV10", "program": "our DFT code", "energy_above_hull_meV_per_atom": 2, "magnetic_order": "none"}, "notes_on_the_results": {"notes": ["Aligned by the mean electrostatic potential, HSE06's valence-band top lies 0.24 eV below r²SCAN+rVV10's, and its conduction-band bottom 0.14 eV above r²SCAN+rVV10's, whose gap is 1.63 eV with the supercell's settings. These values leave out spin–orbit coupling, which narrows the ground state's gap by 0.26 eV. Unless it is said below, a deep level stays put while those edges move, so its depth changes by that edge's shift.", "The level (+1/0) is shallow: no deeper state of its electron was found by a search that began in PBEsol, and a hydrogen-like model with a calculated band mass of 0.14 free-electron masses binds it by roughly 0.021 eV. No negative state was found to be stable in the gap (though the crossing (+1/−1) lies only 0.30 eV inside the conduction band).", "At a charge of +1, it has 4 Te at 2.65 Å, where Mg had 4 Te at 2.78 Å.", "At a charge of −1 it or the atoms near it can rearrange, but the best such structure that was found misses being stable by 0.62 eV where it comes nearest: it has 3 Te at 2.84 Å and 3 Cd at 3.13 to 3.16 Å, where Mg had 4 Te at 2.78 Å (of which 1 Te is now 4.43 Å away), and lies 2.0 Å off the site.", "These energies put the crystal 2 meV per atom above its competing phases of other formulas, which is within the functional's error, so it is taken as level with them, which narrows the chemical potentials' range or fixes them.", "At a charge of −1 the extra electrons spread widely from each of the search's usual starting structures that settled in PBEsol, whose conduction band lies too low. So four distorted starting structures were relaxed again at a k-point where that band lies 0.50 eV higher. The lowest structure that kept those electrons localised was relaxed in r²SCAN+rVV10 at the usual k-point, and kept them there too.", "With the Fermi level less than 1.10 eV above the valence-band top its energy is below zero, so it would form until it had pushed the Fermi level back."]}, "run_times": {"this_property": ["Our DFT code, r²SCAN single point, 2 runs (8 atoms): 9 s (32 k-points) and 12 s (147 k-points) on 4 vCPUs (AMD EPYC).", "Our DFT code, r²SCAN single point with band energies, 3 runs (8 atoms): from 8 s (32 k-points, bands at 10 k-points) to 14 s (32 k-points, bands at 39 k-points) on 4 vCPUs (AMD EPYC), summing to 33 s.", "Our DFT code, HSE06 single point with band energies (8 atoms, 32 k-points, bands at 1 k-point): 45 s on 16 vCPUs (AMD EPYC).", "Our DFT code, r²SCAN DFPT Γ-point phonons, permittivity and Born charges with their ground state (8 atoms, 75 k-points, 7×7×7 k-mesh for the density and further k-points of its own for the field's response): 57 s on 16 vCPUs (AMD EPYC).", "pydefect, finite-size charge corrections, 11 runs: 2 to 3 s each on 4 vCPUs, summing to 25 s.", "Its runs, timed or not, include those on the perfect crystal, and any on an element, but not those behind its hull of competing phases."]}}